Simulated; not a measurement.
{"formula": "PrGaO3", "space_group": "Pnma", "property": "orbital make-up of the electronic states", "method": {"name": "r²SCAN, with Löwdin's projections of the states", "program": "our DFT code", "known_error": "In our tests on 61 crystals, our DFT code and VASP agreed within 0.05 eV on a centre and 1 point on a share nine times in ten, but another choice of orbitals often changes a share by 10 to 60% of itself, and typically moves a centre by 0.1 eV, or by 0.3 for an early metal's d and 0.7 for a metal's p."}, "notes": ["Our DFT code projects the states on free atoms' orbitals, made orthogonal by Löwdin's method, and our own script averages over energy, so counts and shares are approximate.", "A shell's centre is the mean energy of the middle 80% of its filled states, over all its element's atoms, and its marks are the means around their 10% and 90% points. Its count includes its share of the bonds, so a formally empty shell has one too.", "What a shell has below the lowest energy that is counted, as in the 2s bands of N, O and F, is left out, so its count can be short.", "Energies are from the valence-band top, and states are counted down to −12 eV, or −17 for Ga 4s. A shell may have gaps between its marks, so its centre is a mean and needn't be a level. Weight in a distant band can pull a mark far out, and the centre too.", "The shares of the highest filled and the lowest empty state are means over any states that are degenerate with them. Those within 0.3 eV can differ, since a flatter band nearby can outweigh that state.", "The rest of the states lies in shells that aren't named, such as most elements' outer s, or in no orbital, as between the atoms. Most metals' empty p shells aren't projected on, so their neighbours' counts and shares take in part of that weight.", "The d shell of Pr is wide enough to take in part of the neighbours' states, so its weight in the filled states can be too high.", "The remaining notes are on the crystal's structure and ground state.", "Pr is calculated as trivalent, with its 4f electrons held in the core, so their moment and levels are left out. Its PAW file is pslibrary's, regenerated with an added f projector that was set by agreement with VASP.", "Pr's filled 4f level can really lie above the anions' bands, and narrow the gap greatly.", "The gap in r²SCAN is usually too narrow, unless a real 4f level lies inside it."], "caution": "The crystal's structure or ground state is in some doubt; see the notes after the results.", "values": {"filled_shells": {"Pr 5d": {"electrons_per_atom": 1.2, "centre_eV": -2.21, "lower_mark_eV": -4.5, "upper_mark_eV": -0.7}, "Ga 4s": {"electrons_per_atom": 0.5, "centre_eV": -5.74, "lower_mark_eV": -9.6, "upper_mark_eV": -2.8}, "Ga 4p": {"electrons_per_atom": 0.7, "centre_eV": -3.37, "lower_mark_eV": -5.2, "upper_mark_eV": -1.5}, "O 2p": {"electrons_per_atom": 4.9, "centre_eV": -1.72, "lower_mark_eV": -4.4, "upper_mark_eV": -0.3}}, "shares_within_0.3_eV_of_the_valence_band_top_percent": {"O 2p": 95, "Pr 5d": 2, "the rest": 3}, "shares_within_0.3_eV_of_the_conduction_band_bottom_percent": {"Ga 4s": 50, "O 2p": 11, "Pr 5d": 4, "Ga 4p": 1, "the rest": 34}, "shares_of_the_highest_filled_state_percent": {"O 2p": 93, "Pr 5d": 4, "the rest": 2}, "shares_of_the_lowest_empty_state_percent": {"Ga 4s": 50, "O 2p": 10, "Pr 5d": 2, "the rest": 38}}, "structure": {"cell": {"a": 5.505, "b": 7.757, "c": 5.477}, "sites": [["Pr", "4c", 0.0358, 0.25, 0.4913], ["Ga", "4a", 0, 0, 0], ["O", "4c", 0.4863, 0.25, 0.5746], ["O", "8d", 0.2178, 0.5403, 0.7187]], "relaxed_in": "r²SCAN", "starting_structure": "a calculated one from the Materials Project"}, "ground_state": {"method": "r²SCAN", "program": "our DFT code", "energy_above_hull_meV_per_atom": 0, "magnetic_order_without_4f_moments": "none"}, "notes_on_the_results": {"notes": ["The remaining notes are on the crystal's structure and ground state.", "Only estimates put some other structures of this formula higher, so one may still be lower. They rest partly on a stored DFT result in VASP's r²SCAN, shifted by a fit to the scale of our DFT code's r²SCAN, and partly on structures that a learned potential relaxed, and DFT didn't."]}, "run_times": {"this_property": ["Our DFT code, r²SCAN single point with density of states (20 atoms, 100 k-points, 700-point k-mesh for the density of states): 23 s on 16 vCPUs (AMD EPYC)."]}}